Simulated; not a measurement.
{"material": "amorphous TiO₂ on InAlAs₂", "family": "amorphous insulators on silicon, germanium and other cubic channels", "design": {"channel": "InAlAs2", "host": "Ti", "guest": null, "share": 0.1, "nitrogen": 0}, "what": "one periodic stack of amorphous TiO₂ and InAlAs₂(001), with two interfaces", "formula": "Al24In24Ti48As40O108", "method": "A stack is periodic, with two abrupt interfaces on InAlAs₂(001), and has no native oxide, interlayer, hydrogen or fixed charge. Both of the channel's faces end in Al and In. The insulator has just enough extra anions to take the electrons of the faces' cut bonds. The channel is an unstrained, ordered cell of eight atoms, and not a random alloy. The insulator was melted and quenched between the faces by the learned potential PET-MAD, with every mass set to 25 u, under restraints that keep the channel whole, its back bonds free of anions, the anions apart and the film unpolarised. Then r²SCAN relaxed it for up to about eight steps at one k-point, with the channel's inner planes held, and lined up the two sides by the potentials at their atoms. The insulator's edges are medians over 6 cells of the glass alone, which PET-MAD quenched and r²SCAN relaxed. They are from PBE0 with 1/ε∞ of exact exchange, in one snapshot of PET-MAD's zero-point and 300 K vibrations. The channel's edges are HSE06's at r²SCAN's lattice, with the valence edge raised as spin–orbit coupling raises r²SCAN's. The code is our DFT code, but for the channel's lattice and spin–orbit shift and the glass's ε∞, which are VASP's.", "check_against_measurements": {"summary": "This method failed its check, against internal photoemission from one group on 12 channels and photoemission from seven groups on silicon. Between channels, a change in the insulator's conduction edge over the channel's valence edge was 0.68 eV off (root mean square), where 0.5 was allowed and predicting no change gives 0.70. A change of insulator was 0.69 eV off for electrons, against 0.64, and 0.87 for holes, against 0.92. Without silica, both were about twice as far off as predicting no change. Against internal photoemission, the conduction edges of insulators other than silica lay 0.5 eV too low on silicon, on average, and 0.5 eV too high on germanium. Barriers for holes were 0.7 eV too high on average, and Al₂O₃'s and HfO₂'s on silicon 0.9 to 2.3 eV too high. Nine of the alloy channels weren't compared, SiGe among them. The channel's gap, which the barrier for electrons subtracts, is unchecked, as are the density, the permittivity and the bonds.", "properties": {}}, "caveats": ["The potential feels no long-range field, and it sets where the ions near the interface end up, and so the interface's dipole. Melting eight pairs again in r²SCAN moved their mean barriers by up to 0.7 eV, and the standard errors leave that out.", "A stack has a gap if r²SCAN gives it over 0.3 eV at its one k-point. The others are averaged in, and the mean is unsound if they are the majority.", "By our own rule, a cell is partly crystallised if its cations' strongest Bragg peak is over half a perfect crystal's. Glassy ones have 0.15 to 0.4 of it, and some lie between.", "The hybrid's gaps of these glasses can miss those of real films by about 2 eV either way. Silica's is 9.9 eV against a measured 8.9 (Afanas'ev and Stesmans, 2000)."], "this_stack": {"electron_barrier_ev": 0.395, "hole_barrier_ev": 2.905, "r2scan_gap_at_one_k_point_ev": 1.07}, "mean_of_all_stacks": {"electron_barrier_ev": 0.323, "hole_barrier_ev": 2.976, "percent_with_a_gap": 100.0}, "partly_crystallised": false, "strongest_bragg_peak_of_the_cations": 0.261, "mean_atom_of_the_channel_faces": {"bonds_to_insulator_anions": 2.188, "bonds_to_insulator_cations": 0.188, "bonds_along_the_face": 0.0, "share_with_under_four_bonds": 0.0}, "largest_force_left_ev_angstrom": 0.079, "quench_ps": 14.1, "structure_from_learned_potential": {"lattice_angstrom": [[11.771, 0.0, 0.0], [0.0, 11.771, 0.0], [0.0, 0.0, 32.356]], "sites_fractional": [["Al", 0.9882, 0.9995, 0.456], ["In", 0.2316, 0.2459, 0.4452], ["Al", 0.9681, 0.5077, 0.4689], ["In", 0.1961, 0.7102, 0.4469], ["Al", 0.5142, 0.0159, 0.4556], ["In", 0.75, 0.3018, 0.4558], ["Al", 0.4839, 0.5474, 0.4759], ["In", 0.7322, 0.7316, 0.4518], ["As", 0.0958, 0.3813, 0.4091], ["As", 0.3873, 0.1248, 0.4091], ["As", 0.0995, 0.8762, 0.4074], ["As", 0.3816, 0.6282, 0.414], ["As", 0.5926, 0.3919, 0.4115], ["As", 0.8727, 0.1339, 0.4142], ["As", 0.6134, 0.8789, 0.4096], ["As", 0.885, 0.6231, 0.4104], ["Al", 0.995, 0.246, 0.3652], ["In", 0.2484, 0.9966, 0.3643], ["Al", 0.993, 0.747, 0.3627], ["In", 0.2484, 0.4928, 0.3658], ["Al", 0.5043, 0.2546, 0.3646], ["In", 0.7534, 0.004, 0.3652], ["Al", 0.4963, 0.7506, 0.3653], ["In", 0.7443, 0.494, 0.3653], ["As", 0.1142, 0.125, 0.3183], ["As", 0.3858, 0.375, 0.3183], ["As", 0.1142, 0.625, 0.3183], ["As", 0.3858, 0.875, 0.3183], ["As", 0.6142, 0.125, 0.3183], ["As", 0.8858, 0.375, 0.3183], ["As", 0.6142, 0.625, 0.3183], ["As", 0.8858, 0.875, 0.3183], ["Al", 0.0, 0.0, 0.2728], ["In", 0.25, 0.25, 0.2728], ["Al", 0.0, 0.5, 0.2728], ["In", 0.25, 0.75, 0.2728], ["Al", 0.5, 0.0, 0.2728], ["In", 0.75, 0.25, 0.2728], ["Al", 0.5, 0.5, 0.2728], ["In", 0.75, 0.75, 0.2728], ["As", 0.1142, 0.375, 0.2274], ["As", 0.3858, 0.125, 0.2274], ["As", 0.1142, 0.875, 0.2274], ["As", 0.3858, 0.625, 0.2274], ["As", 0.6142, 0.375, 0.2274], ["As", 0.8858, 0.125, 0.2274], ["As", 0.6142, 0.875, 0.2274], ["As", 0.8858, 0.625, 0.2274], ["Al", 0.0, 0.25, 0.1819], ["In", 0.25, 0.0, 0.1819], ["Al", 0.0, 0.75, 0.1819], ["In", 0.25, 0.5, 0.1819], ["Al", 0.5, 0.25, 0.1819], ["In", 0.75, 0.0, 0.1819], ["Al", 0.5, 0.75, 0.1819], ["In", 0.75, 0.5, 0.1819], ["As", 0.1142, 0.125, 0.1364], ["As", 0.3858, 0.375, 0.1364], ["As", 0.1142, 0.625, 0.1364], ["As", 0.3858, 0.875, 0.1364], ["As", 0.6142, 0.125, 0.1364], ["As", 0.8858, 0.375, 0.1364], ["As", 0.6142, 0.625, 0.1364], ["As", 0.8858, 0.875, 0.1364], ["Al", 0.0028, 0.9969, 0.0882], ["In", 0.239, 0.2565, 0.0909], ["Al", 0.9957, 0.5069, 0.0902], ["In", 0.2403, 0.7557, 0.0885], ["Al", 0.4922, 0.0083, 0.094], ["In", 0.7527, 0.2452, 0.0902], ["Al", 0.5033, 0.5, 0.095], ["In", 0.749, 0.7492, 0.089], ["As", 0.107, 0.3832, 0.0446], ["As", 0.3704, 0.1192, 0.0485], ["As", 0.1105, 0.8785, 0.0366], ["As", 0.3914, 0.6223, 0.053], ["As", 0.6153, 0.3806, 0.0503], ["As", 0.8828, 0.1177, 0.0429], ["As", 0.6071, 0.8907, 0.0501], ["As", 0.8745, 0.6154, 0.0424], ["Al", 0.9737, 0.2683, 0.9992], ["In", 0.2853, 0.9813, 0.991], ["Al", 0.9611, 0.7614, 0.9964], ["In", 0.2772, 0.4819, 0.0078], ["Al", 0.4843, 0.2602, 0.0127], ["In", 0.7496, 0.9846, 0.9981], ["Al", 0.4938, 0.7596, 0.0098], ["In", 0.75, 0.4631, 0.9931], ["Ti", 0.3584, 0.0999, 0.7671], ["O", 0.0789, 0.36, 0.6559], ["O", 0.8081, 0.1885, 0.7226], ["O", 0.397, 0.4316, 0.4909], ["O", 0.8443, 0.4789, 0.8636], ["Ti", 0.7107, 0.5266, 0.7574], ["O", 0.0526, 0.7845, 0.735], ["O", 0.8552, 0.3826, 0.5752], ["Ti", 0.1778, 0.5166, 0.7862], ["Ti", 0.7144, 0.2567, 0.7597], ["O", 0.9175, 0.9052, 0.4895], ["Ti", 0.1052, 0.1712, 0.9179], ["O", 0.4248, 0.0606, 0.7109], ["Ti", 0.7068, 0.4692, 0.8899], ["Ti", 0.2017, 0.7532, 0.7296], ["O", 0.2773, 0.8815, 0.7217], ["O", 0.9939, 0.1555, 0.5574], ["O", 0.9426, 0.5774, 0.5197], ["Ti", 0.8514, 0.1263, 0.5801], ["O", 0.3446, 0.9363, 0.8619], ["O", 0.6237, 0.6068, 0.4806], ["O", 0.1539, 0.4511, 0.7363], ["O", 0.0179, 0.8878, 0.5678], ["O", 0.1358, 0.7665, 0.5076], ["O", 0.2305, 0.2535, 0.5105], ["Ti", 0.4468, 0.4109, 0.6274], ["Ti", 0.4173, 0.6253, 0.769], ["O", 0.6092, 0.6465, 0.5974], ["O", 0.1378, 0.5821, 0.8883], ["Ti", 0.7721, 0.0933, 0.6814], ["O", 0.606, 0.4301, 0.9378], ["O", 0.5834, 0.8676, 0.8439], ["O", 0.3953, 0.3548, 0.9837], ["O", 0.278, 0.5903, 0.9581], ["O", 0.0897, 0.088, 0.48], ["O", 0.1972, 0.0318, 0.9368], ["O", 0.5661, 0.2033, 0.9732], ["O", 0.9293, 0.4822, 0.7133], ["Ti", 0.6883, 0.9394, 0.884], ["O", 0.4285, 0.1292, 0.8177], ["Ti", 0.9561, 0.8758, 0.7052], ["O", 0.8023, 0.9522, 0.7044], ["O", 0.2136, 0.6746, 0.6808], ["O", 0.3502, 0.4821, 0.7658], ["O", 0.3958, 0.6837, 0.6193], ["O", 0.6656, 0.3264, 0.868], ["O", 0.5855, 0.8633, 0.7269], ["Ti", 0.902, 0.5838, 0.8285], ["Ti", 0.4693, 0.3626, 0.931], ["Ti", 0.883, 0.537, 0.573], ["O", 0.3753, 0.8109, 0.9814], ["O", 0.9983, 0.6428, 0.6521], ["O", 0.1098, 0.5683, 0.4765], ["Ti", 0.8759, 0.595, 0.6811], ["O", 0.2903, 0.4842, 0.6441], ["Ti", 0.064, 0.7187, 0.8977], ["O", 0.4214, 0.9494, 0.7782], ["Ti", 0.4946, 0.1984, 0.6952], ["Ti", 0.1674, 0.8581, 0.5512], ["O", 0.6025, 0.7034, 0.9796], ["O", 0.6109, 0.414, 0.6122], ["Ti", 0.5564, 0.7952, 0.6234], ["O", 0.1438, 0.723, 0.5856], ["O", 0.8891, 0.3876, 0.4736], ["O", 0.4484, 0.7044, 0.9017], ["O", 0.6288, 0.5757, 0.8631], ["Ti", 0.5678, 0.2278, 0.8459], ["O", 0.7293, 0.5367, 0.5495], ["O", 0.4655, 0.6931, 0.8151], ["O", 0.868, 0.3471, 0.9791], ["O", 0.2243, 0.3391, 0.5825], ["O", 0.7441, 0.7671, 0.5184], ["Ti", 0.1315, 0.1364, 0.5305], ["O", 0.9986, 0.8734, 0.6525], ["O", 0.5548, 0.8207, 0.5635], ["Ti", 0.1556, 0.4327, 0.6157], ["O", 0.8107, 0.9858, 0.5619], ["Ti", 0.4431, 0.9151, 0.5432], ["O", 0.6598, 0.1749, 0.8012], ["O", 0.5806, 0.0633, 0.8712], ["O", 0.4497, 0.871, 0.657], ["O", 0.8569, 0.1211, 0.6353], ["O", 0.2148, 0.7954, 0.9126], ["O", 0.8273, 0.8215, 0.9795], ["O", 0.6836, 0.7817, 0.9018], ["Ti", 0.6979, 0.8281, 0.6923], ["O", 0.4085, 0.6965, 0.7186], ["O", 0.3254, 0.8089, 0.556], ["O", 0.4767, 0.2305, 0.8995], ["O", 0.2441, 0.5586, 0.5418], ["O", 0.4347, 0.2708, 0.6514], ["O", 0.8043, 0.5537, 0.6299], ["O", 0.6123, 0.7023, 0.6686], ["Ti", 0.4659, 0.3775, 0.7652], ["Ti", 0.9755, 0.0229, 0.8601], ["Ti", 0.634, 0.6671, 0.5383], ["O", 0.8929, 0.7182, 0.5796], ["Ti", 0.7041, 0.3773, 0.5641], ["O", 0.672, 0.8869, 0.6398], ["O", 0.014, 0.011, 0.7224], ["O", 0.3904, 0.2479, 0.7428], ["Ti", 0.4341, 0.8977, 0.7117], ["O", 0.769, 0.5724, 0.9391], ["O", 0.6734, 0.001, 0.9389], ["O", 0.7638, 0.3931, 0.7768], ["O", 0.7188, 0.5375, 0.7002], ["O", 0.7909, 0.6228, 0.7885], ["Ti", 0.3514, 0.6207, 0.6676], ["O", 0.5904, 0.1142, 0.4856], ["O", 0.8353, 0.7414, 0.702], ["O", 0.5543, 0.5281, 0.7632], ["O", 0.9621, 0.1295, 0.9006], ["O", 0.7089, 0.199, 0.5714], ["Ti", 0.3411, 0.3629, 0.5367], ["O", 0.8242, 0.9644, 0.8652], ["O", 0.246, 0.664, 0.7766], ["O", 0.0584, 0.8857, 0.8747], ["O", 0.1537, 0.3158, 0.9037], ["O", 0.074, 0.1963, 0.971], ["O", 0.2132, 0.0119, 0.548], ["Ti", 0.4639, 0.9753, 0.8319], ["O", 0.0285, 0.2499, 0.7417], ["Ti", 0.0107, 0.7581, 0.6145], ["O", 0.014, 0.7158, 0.9493], ["O", 0.4424, 0.9237, 0.4889], ["O", 0.4121, 0.4753, 0.5763], ["O", 0.6233, 0.1282, 0.676], ["Ti", 0.3609, 0.6378, 0.5646], ["O", 0.4262, 0.0229, 0.9504], ["Ti", 0.8733, 0.8601, 0.5402], ["O", 0.5, 0.0494, 0.5611], ["Ti", 0.6464, 0.5558, 0.6458], ["O", 0.0323, 0.5446, 0.8015], ["Ti", 0.2046, 0.9525, 0.8877], ["Ti", 0.3285, 0.7175, 0.9374], ["O", 0.9716, 0.0737, 0.8071], ["O", 0.4665, 0.6389, 0.524], ["O", 0.9414, 0.6961, 0.8629], ["Ti", 0.0553, 0.1092, 0.7618], ["O", 0.4514, 0.2646, 0.5491], ["O", 0.1417, 0.0787, 0.8646], ["Ti", 0.0428, 0.3773, 0.711], ["Ti", 0.5518, 0.712, 0.862], ["Ti", 0.2169, 0.446, 0.8847], ["O", 0.6534, 0.3264, 0.5149], ["O", 0.5875, 0.3052, 0.729], ["Ti", 0.7283, 0.7175, 0.9501], ["O", 0.492, 0.5118, 0.667], ["O", 0.049, 0.5186, 0.5823], ["O", 0.3685, 0.4421, 0.9015], ["O", 0.2217, 0.4289, 0.8297], ["Ti", 0.5372, 0.1012, 0.9323], ["Ti", 0.0995, 0.6162, 0.5338], ["O", 0.492, 0.3418, 0.8159], ["O", 0.2088, 0.0955, 0.7716], ["Ti", 0.5741, 0.1716, 0.5371]]}, "structure_after_r2scan": {"lattice_angstrom": [[11.771, 0.0, 0.0], [0.0, 11.771, 0.0], [0.0, 0.0, 32.356]], "sites_fractional": [["Al", 0.9969, 0.002, 0.4536], ["In", 0.2278, 0.2352, 0.4441], ["Al", 0.9789, 0.5029, 0.4661], ["In", 0.2061, 0.7117, 0.4444], ["Al", 0.5193, 0.0144, 0.4537], ["In", 0.7593, 0.2991, 0.4541], ["Al", 0.5, 0.5394, 0.4721], ["In", 0.7417, 0.7345, 0.4492], ["As", 0.1002, 0.3788, 0.4089], ["As", 0.3905, 0.1255, 0.4088], ["As", 0.1053, 0.8758, 0.4063], ["As", 0.3887, 0.6277, 0.4134], ["As", 0.5982, 0.3907, 0.4119], ["As", 0.8764, 0.1339, 0.4133], ["As", 0.6179, 0.8777, 0.4084], ["As", 0.892, 0.623, 0.4096], ["Al", 0.9967, 0.2473, 0.3642], ["In", 0.2518, 0.999, 0.3636], ["Al", 0.9957, 0.7487, 0.3619], ["In", 0.2507, 0.4944, 0.3658], ["Al", 0.5052, 0.2563, 0.3643], ["In", 0.755, 0.0051, 0.3642], ["Al", 0.4983, 0.7515, 0.3644], ["In", 0.7464, 0.4966, 0.3652], ["As", 0.1142, 0.125, 0.3183], ["As", 0.3858, 0.375, 0.3183], ["As", 0.1142, 0.625, 0.3183], ["As", 0.3858, 0.875, 0.3183], ["As", 0.6142, 0.125, 0.3183], ["As", 0.8858, 0.375, 0.3183], ["As", 0.6142, 0.625, 0.3183], ["As", 0.8858, 0.875, 0.3183], ["Al", 0.0, 0.0, 0.2728], ["In", 0.25, 0.25, 0.2728], ["Al", 0.0, 0.5, 0.2728], ["In", 0.25, 0.75, 0.2728], ["Al", 0.5, 0.0, 0.2728], ["In", 0.75, 0.25, 0.2728], ["Al", 0.5, 0.5, 0.2728], ["In", 0.75, 0.75, 0.2728], ["As", 0.1142, 0.375, 0.2274], ["As", 0.3858, 0.125, 0.2274], ["As", 0.1142, 0.875, 0.2274], ["As", 0.3858, 0.625, 0.2274], ["As", 0.6142, 0.375, 0.2274], ["As", 0.8858, 0.125, 0.2274], ["As", 0.6142, 0.875, 0.2274], ["As", 0.8858, 0.625, 0.2274], ["Al", 0.0, 0.25, 0.1819], ["In", 0.25, 0.0, 0.1819], ["Al", 0.0, 0.75, 0.1819], ["In", 0.25, 0.5, 0.1819], ["Al", 0.5, 0.25, 0.1819], ["In", 0.75, 0.0, 0.1819], ["Al", 0.5, 0.75, 0.1819], ["In", 0.75, 0.5, 0.1819], ["As", 0.1142, 0.125, 0.1364], ["As", 0.3858, 0.375, 0.1364], ["As", 0.1142, 0.625, 0.1364], ["As", 0.3858, 0.875, 0.1364], ["As", 0.6142, 0.125, 0.1364], ["As", 0.8858, 0.375, 0.1364], ["As", 0.6142, 0.625, 0.1364], ["As", 0.8858, 0.875, 0.1364], ["Al", 0.0048, 0.9956, 0.0876], ["In", 0.2441, 0.252, 0.0906], ["Al", 0.0021, 0.5023, 0.0901], ["In", 0.2417, 0.7542, 0.0884], ["Al", 0.4954, 0.006, 0.093], ["In", 0.7532, 0.244, 0.09], ["Al", 0.5059, 0.4975, 0.0941], ["In", 0.7513, 0.7474, 0.0898], ["As", 0.1142, 0.3793, 0.0434], ["As", 0.3787, 0.1212, 0.0465], ["As", 0.1165, 0.8783, 0.0352], ["As", 0.3934, 0.6216, 0.0521], ["As", 0.6215, 0.3825, 0.048], ["As", 0.8849, 0.1169, 0.0421], ["As", 0.6108, 0.8858, 0.049], ["As", 0.8858, 0.6199, 0.043], ["Al", 0.9822, 0.2639, 0.9985], ["In", 0.2953, 0.9802, 0.99], ["Al", 0.9687, 0.7618, 0.9945], ["In", 0.285, 0.4785, 0.0058], ["Al", 0.495, 0.26, 0.0091], ["In", 0.7537, 0.9807, 0.9978], ["Al", 0.4989, 0.7543, 0.0083], ["In", 0.7731, 0.4676, 0.9968], ["Ti", 0.3742, 0.0936, 0.7655], ["O", 0.0944, 0.3561, 0.6527], ["O", 0.8303, 0.1838, 0.7227], ["O", 0.4121, 0.4272, 0.49], ["O", 0.8571, 0.4803, 0.8612], ["Ti", 0.723, 0.5217, 0.7549], ["O", 0.0684, 0.7795, 0.732], ["O", 0.8693, 0.3782, 0.5724], ["Ti", 0.1854, 0.5145, 0.7829], ["Ti", 0.7312, 0.2522, 0.7584], ["O", 0.9288, 0.9116, 0.489], ["Ti", 0.112, 0.1652, 0.9171], ["O", 0.4423, 0.0561, 0.7094], ["Ti", 0.7185, 0.4666, 0.8886], ["Ti", 0.2176, 0.7486, 0.7266], ["O", 0.2949, 0.8761, 0.719], ["O", 0.0025, 0.151, 0.5538], ["O", 0.9556, 0.5743, 0.5172], ["Ti", 0.8625, 0.1218, 0.5784], ["O", 0.3555, 0.9344, 0.8608], ["O", 0.6377, 0.605, 0.4781], ["O", 0.1701, 0.4559, 0.7311], ["O", 0.0297, 0.8838, 0.566], ["O", 0.1482, 0.7638, 0.5055], ["O", 0.2394, 0.2509, 0.5098], ["Ti", 0.463, 0.4047, 0.6246], ["Ti", 0.4298, 0.6191, 0.7673], ["O", 0.6245, 0.6416, 0.595], ["O", 0.1394, 0.5789, 0.8852], ["Ti", 0.7921, 0.093, 0.6806], ["O", 0.5986, 0.4328, 0.9296], ["O", 0.5939, 0.8636, 0.8427], ["O", 0.4034, 0.3514, 0.9795], ["O", 0.288, 0.5868, 0.9553], ["O", 0.1013, 0.0951, 0.4748], ["O", 0.2048, 0.0267, 0.9352], ["O", 0.5834, 0.1927, 0.9738], ["O", 0.943, 0.4747, 0.7102], ["Ti", 0.6997, 0.9345, 0.8827], ["O", 0.4434, 0.1255, 0.8156], ["Ti", 0.9725, 0.8722, 0.7024], ["O", 0.819, 0.9487, 0.7008], ["O", 0.2288, 0.6733, 0.6773], ["O", 0.3634, 0.475, 0.7677], ["O", 0.4116, 0.679, 0.6166], ["O", 0.6871, 0.3181, 0.8674], ["O", 0.6011, 0.8589, 0.7241], ["Ti", 0.9114, 0.5847, 0.8257], ["Ti", 0.4654, 0.3658, 0.9252], ["Ti", 0.8966, 0.5315, 0.5701], ["O", 0.383, 0.8076, 0.9786], ["O", 0.0131, 0.6357, 0.649], ["O", 0.1208, 0.5666, 0.4741], ["Ti", 0.891, 0.5895, 0.6783], ["O", 0.3056, 0.4807, 0.6423], ["Ti", 0.071, 0.7177, 0.8955], ["O", 0.4352, 0.9452, 0.7771], ["Ti", 0.5123, 0.1951, 0.6946], ["Ti", 0.1801, 0.8537, 0.5492], ["O", 0.6076, 0.6973, 0.978], ["O", 0.6256, 0.4088, 0.6094], ["Ti", 0.5731, 0.7896, 0.6206], ["O", 0.155, 0.7186, 0.5832], ["O", 0.895, 0.3868, 0.474], ["O", 0.4594, 0.6988, 0.8991], ["O", 0.6429, 0.5716, 0.8598], ["Ti", 0.5874, 0.2232, 0.8455], ["O", 0.7428, 0.5319, 0.5468], ["O", 0.4794, 0.689, 0.8124], ["O", 0.8799, 0.3469, 0.9776], ["O", 0.2395, 0.3381, 0.5815], ["O", 0.7582, 0.7643, 0.5162], ["Ti", 0.14, 0.1337, 0.5276], ["O", 0.0162, 0.8704, 0.6501], ["O", 0.5685, 0.8138, 0.5603], ["Ti", 0.1704, 0.4328, 0.6135], ["O", 0.8204, 0.9803, 0.5625], ["Ti", 0.4567, 0.9094, 0.541], ["O", 0.6776, 0.1706, 0.7997], ["O", 0.5938, 0.0601, 0.8696], ["O", 0.4656, 0.867, 0.654], ["O", 0.8724, 0.1238, 0.6336], ["O", 0.2229, 0.7896, 0.909], ["O", 0.8325, 0.817, 0.9781], ["O", 0.6936, 0.7759, 0.9004], ["Ti", 0.7141, 0.8244, 0.6893], ["O", 0.4241, 0.6872, 0.716], ["O", 0.3373, 0.806, 0.5544], ["O", 0.4913, 0.2295, 0.8978], ["O", 0.2581, 0.5563, 0.5395], ["O", 0.4525, 0.2662, 0.6507], ["O", 0.8186, 0.5474, 0.6274], ["O", 0.6276, 0.6983, 0.6661], ["Ti", 0.4802, 0.3721, 0.7655], ["Ti", 0.9858, 0.0208, 0.8576], ["Ti", 0.6486, 0.6633, 0.5352], ["O", 0.904, 0.7148, 0.5778], ["Ti", 0.7172, 0.3731, 0.5612], ["O", 0.6899, 0.8802, 0.6363], ["O", 0.0298, 0.0079, 0.72], ["O", 0.4083, 0.2426, 0.7417], ["Ti", 0.451, 0.8943, 0.7085], ["O", 0.7751, 0.5647, 0.9383], ["O", 0.6834, 0.9947, 0.9371], ["O", 0.7792, 0.39, 0.7749], ["O", 0.7333, 0.5335, 0.6976], ["O", 0.7994, 0.6215, 0.7853], ["Ti", 0.3664, 0.6164, 0.665], ["O", 0.5977, 0.1113, 0.4837], ["O", 0.8512, 0.7377, 0.6984], ["O", 0.5664, 0.5208, 0.7608], ["O", 0.9697, 0.1249, 0.8986], ["O", 0.7222, 0.1942, 0.5685], ["Ti", 0.3541, 0.3586, 0.5347], ["O", 0.8349, 0.96, 0.8628], ["O", 0.2594, 0.6594, 0.7737], ["O", 0.0668, 0.8846, 0.8726], ["O", 0.158, 0.3107, 0.9027], ["O", 0.0803, 0.1881, 0.9702], ["O", 0.2191, 0.0086, 0.5439], ["Ti", 0.476, 0.9726, 0.8311], ["O", 0.0511, 0.2491, 0.7395], ["Ti", 0.0229, 0.7541, 0.612], ["O", 0.0199, 0.7158, 0.9469], ["O", 0.4511, 0.9194, 0.4869], ["O", 0.4251, 0.4703, 0.5744], ["O", 0.6428, 0.1236, 0.6765], ["Ti", 0.3767, 0.6331, 0.5619], ["O", 0.435, 0.0237, 0.9482], ["Ti", 0.8866, 0.8586, 0.5389], ["O", 0.5126, 0.0433, 0.5594], ["Ti", 0.6609, 0.5516, 0.6432], ["O", 0.0407, 0.5488, 0.7963], ["Ti", 0.2138, 0.9504, 0.8857], ["Ti", 0.3378, 0.7142, 0.9348], ["O", 0.985, 0.0733, 0.8043], ["O", 0.4811, 0.6323, 0.5214], ["O", 0.9491, 0.6989, 0.8589], ["Ti", 0.071, 0.1066, 0.7596], ["O", 0.4633, 0.2598, 0.5487], ["O", 0.1516, 0.077, 0.8628], ["Ti", 0.0608, 0.3748, 0.7077], ["Ti", 0.5642, 0.7073, 0.8603], ["Ti", 0.214, 0.4406, 0.8805], ["O", 0.6617, 0.3228, 0.513], ["O", 0.604, 0.3014, 0.7281], ["Ti", 0.7346, 0.7112, 0.9493], ["O", 0.508, 0.5071, 0.6637], ["O", 0.0624, 0.5142, 0.5792], ["O", 0.3651, 0.443, 0.8939], ["O", 0.2151, 0.419, 0.8255], ["Ti", 0.5495, 0.099, 0.9313], ["Ti", 0.1123, 0.6118, 0.5305], ["O", 0.5101, 0.3381, 0.8162], ["O", 0.2235, 0.0883, 0.7698], ["Ti", 0.585, 0.1667, 0.5354]]}, "definitions": "The barrier for holes is the channel's valence edge less the insulator's, and that for electrons is the insulator's conduction edge less the channel's. By our own rule, the glass's valence edge passes over one filled level for every 20 anions, which in oxides usually puts it 0.2 to 0.7 eV under the highest, and with nitrogen can put it further. Its conduction edge passes over up to as many empty levels that are spread over fewer than ten atoms.", "run_times": ["r²SCAN and HSE06 on the channel's crystal in our DFT code (8 atoms): 322 s on 16 vCPUs (Intel Xeon).", "melt, quench and vibrations of the glass with PET-MAD, 6 runs (105 atoms): 1,273 to 3,228 s each on 4 vCPUs (AMD EPYC, Intel Xeon).", "r²SCAN relaxation of the glass in our DFT code, 6 runs (105 atoms): 143 to 1,404 s each on 16 vCPUs (AMD EPYC, Intel Xeon).", "levels of the glass in our DFT code, once with HSE06 and twice with dielectric-dependent PBE0, 6 runs (105 atoms): 282 to 732 s each on 16 vCPUs (AMD EPYC).", "melt and quench of the insulator on the channel with PET-MAD, 10 runs (244 atoms): 1,185 to 1,393 s each on 16 vCPUs (AMD EPYC).", "r²SCAN relaxation of the stack in our DFT code, 10 runs (244 atoms): 188 to 841 s each on 16 vCPUs (AMD EPYC, Intel Xeon)."]}